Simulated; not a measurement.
{"series": "AlN with 4 X on cation sites and 4 Zr on cation sites, in a cell of 48 formula units, as a film at -1% strain", "what_changes": "the element X", "about": "These values are gathered from the members' own records, and the series may have further members that aren't given here. A pair of members is compared in the methods that have both. The methods disagree on it if two put it in opposite orders, each by more than any stated margin, and it's otherwise too close to tell if one is within that margin. Signs are counted likewise. A percentage is null where the mean size is within the margin. Agreement between methods doesn't show that they're right.", "quantities": [{"quantity": "the wurtzite phase's gap, in eV", "methods_and_checks": ["DFT, from structures that the learned potential PET-MAD proposed. Each semilocal functional has its own relaxations, and any other method is a single point on those of r²SCAN+rVV10. A film is a bulk cell, strained from its own composition's stress-free wurtzite phase. The gap counts a defect's level. The nearest checks against measurements follow. The HSE06 gap, against AlScN, AlBN, AlYN and ZnMgO films: 12% off on 13 values (mark 10%); the changes are 39% off; 7 of 8 go the right way. This missed our marks."], "members": [{"member": "Mg", "r²SCAN+rVV10": 2.97, "r²SCAN": 2.98, "PBEsol": 2.56, "LDA": 2.55, "HSE06": 3.76}, {"member": "Ca", "r²SCAN+rVV10": 2.63, "r²SCAN": 2.64, "PBEsol": 2.26, "LDA": 2.24, "HSE06": 3.46}, {"member": "Zn", "r²SCAN+rVV10": 2.73, "r²SCAN": 2.75, "PBEsol": 2.37, "LDA": 2.35, "HSE06": 3.55}], "agreement": {"margin": 0.03, "all methods": {"on_each_member's_sign": {"agree": 3, "disagree": 0}, "on_each_pair's_order": {"agree": 3, "disagree": 0}}, "r²SCAN against r²SCAN+rVV10": {"on_each_member's_sign": {"agree": 3, "disagree": 0}, "on_each_pair's_order": {"agree": 3, "disagree": 0}, "mean_difference": 0.0133, "mean_absolute_difference_as_percent_of_the_mean_size": 0.5, "mean_absolute_difference_in_changes_between_members_as_percent_of_their_mean_size": 2.9}, "PBEsol against r²SCAN+rVV10": {"on_each_member's_sign": {"agree": 3, "disagree": 0}, "on_each_pair's_order": {"agree": 3, "disagree": 0}, "mean_difference": -0.38, "mean_absolute_difference_as_percent_of_the_mean_size": 13.7, "mean_absolute_difference_in_changes_between_members_as_percent_of_their_mean_size": 14.7}, "LDA against r²SCAN+rVV10": {"on_each_member's_sign": {"agree": 3, "disagree": 0}, "on_each_pair's_order": {"agree": 3, "disagree": 0}, "mean_difference": -0.397, "mean_absolute_difference_as_percent_of_the_mean_size": 14.3, "mean_absolute_difference_in_changes_between_members_as_percent_of_their_mean_size": 11.8}, "HSE06 against r²SCAN+rVV10": {"on_each_member's_sign": {"agree": 3, "disagree": 0}, "on_each_pair's_order": {"agree": 3, "disagree": 0}, "mean_difference": 0.813, "mean_absolute_difference_as_percent_of_the_mean_size": 29.3, "mean_absolute_difference_in_changes_between_members_as_percent_of_their_mean_size": 11.8}}}, {"quantity": "the barrier to uniform reversal by the layered hexagonal structure, in meV per formula unit", "methods_and_checks": ["DFT, from structures that the learned potential PET-MAD proposed. Each semilocal functional has its own relaxations, and any other method is a single point on those of r²SCAN+rVV10. A film is a bulk cell, strained from its own composition's stress-free wurtzite phase. A barrier is its top over the starting state, so it leaves out the larger climb from any lower structure on the way. Barriers have no measured values. The nearest checks against measurements follow, for r²SCAN+rVV10. The steepest slope of a uniform reversal's energy against its polarisation, in stress-free cells, against alloy films' coercive fields: 4.0 times as large on 9 values (mark 50%). This missed our marks. In clamped AlScN it's 6 times. Films switch by nuclei and moving walls. That slope's relative changes, against those of coercive fields: the changes are 39% off; 12 of 14 go the right way. This met our marks."], "members": [{"member": "Mg", "r²SCAN+rVV10": 396.0, "r²SCAN": 399.5, "PBEsol": 359.0, "LDA": 365.4, "HSE06": 389.2}, {"member": "Ca", "r²SCAN+rVV10": 432.9, "r²SCAN": 436.2, "PBEsol": 389.4, "LDA": 395.8, "HSE06": 426.7}, {"member": "Zn", "r²SCAN+rVV10": 428.9, "r²SCAN": 431.2, "PBEsol": 391.3, "LDA": 402.1, "HSE06": 423.2}], "agreement": {"margin": 2.0, "all methods": {"on_each_member's_sign": {"agree": 3, "disagree": 0}, "on_each_pair's_order": {"agree": 2, "disagree": 1}}, "r²SCAN against r²SCAN+rVV10": {"on_each_member's_sign": {"agree": 3, "disagree": 0}, "on_each_pair's_order": {"agree": 3, "disagree": 0}, "mean_difference": 3.03, "mean_absolute_difference_as_percent_of_the_mean_size": 0.7, "mean_absolute_difference_in_changes_between_members_as_percent_of_their_mean_size": 3.3}, "PBEsol against r²SCAN+rVV10": {"on_each_member's_sign": {"agree": 3, "disagree": 0}, "on_each_pair's_order": {"agree": 2, "disagree": 0, "too_close_to_tell": 1}, "mean_difference": -39.4, "mean_absolute_difference_as_percent_of_the_mean_size": 9.4, "mean_absolute_difference_in_changes_between_members_as_percent_of_their_mean_size": 17.6}, "LDA against r²SCAN+rVV10": {"on_each_member's_sign": {"agree": 3, "disagree": 0}, "on_each_pair's_order": {"agree": 2, "disagree": 1}, "mean_difference": -31.5, "mean_absolute_difference_as_percent_of_the_mean_size": 7.5, "mean_absolute_difference_in_changes_between_members_as_percent_of_their_mean_size": 27.9}, "HSE06 against r²SCAN+rVV10": {"on_each_member's_sign": {"agree": 3, "disagree": 0}, "on_each_pair's_order": {"agree": 3, "disagree": 0}, "mean_difference": -6.23, "mean_absolute_difference_as_percent_of_the_mean_size": 1.5, "mean_absolute_difference_in_changes_between_members_as_percent_of_their_mean_size": 3.0}}}, {"quantity": "the barrier on the lowest free path found, in meV per formula unit", "methods_and_checks": ["DFT, from structures that the learned potential PET-MAD proposed. Each semilocal functional has its own relaxations, and any other method is a single point on those of r²SCAN+rVV10. A film is a bulk cell, strained from its own composition's stress-free wurtzite phase. A barrier is its top over the starting state, so it leaves out the larger climb from any lower structure on the way. On a free path the rows of atoms needn't reverse in step, so its barrier depends on the cell's size. The main method is r²SCAN+rVV10. The other methods have only the saddle that is highest in the main one. Barriers have no measured values. The nearest checks against measurements follow, for r²SCAN+rVV10. The steepest slope of a uniform reversal's energy against its polarisation, in stress-free cells, against alloy films' coercive fields: 4.0 times as large on 9 values (mark 50%). This missed our marks. In clamped AlScN it's 6 times. Films switch by nuclei and moving walls. That slope's relative changes, against those of coercive fields: the changes are 39% off; 12 of 14 go the right way. This met our marks."], "members": [{"member": "Mg", "r²SCAN+rVV10": 83.7, "r²SCAN": 79.9, "PBEsol": 81.6, "LDA": 85.2, "HSE06": 80.0}, {"member": "Ca", "r²SCAN+rVV10": 74.6, "r²SCAN": 71.5, "PBEsol": 71.6, "LDA": 74.6, "HSE06": 70.5}, {"member": "Zn", "r²SCAN+rVV10": 87.3, "r²SCAN": 83.3, "PBEsol": 85.0, "LDA": 88.8, "HSE06": 83.1}], "agreement": {"margin": 2.0, "all methods": {"on_each_member's_sign": {"agree": 3, "disagree": 0}, "on_each_pair's_order": {"agree": 3, "disagree": 0}}, "r²SCAN against r²SCAN+rVV10": {"on_each_member's_sign": {"agree": 3, "disagree": 0}, "on_each_pair's_order": {"agree": 3, "disagree": 0}, "mean_difference": -3.63, "mean_absolute_difference_as_percent_of_the_mean_size": 4.4, "mean_absolute_difference_in_changes_between_members_as_percent_of_their_mean_size": 7.1}, "PBEsol against r²SCAN+rVV10": {"on_each_member's_sign": {"agree": 3, "disagree": 0}, "on_each_pair's_order": {"agree": 3, "disagree": 0}, "mean_difference": -2.47, "mean_absolute_difference_as_percent_of_the_mean_size": 3.0, "mean_absolute_difference_in_changes_between_members_as_percent_of_their_mean_size": 7.1}, "LDA against r²SCAN+rVV10": {"on_each_member's_sign": {"agree": 3, "disagree": 0}, "on_each_pair's_order": {"agree": 3, "disagree": 0}, "mean_difference": 1.0, "mean_absolute_difference_as_percent_of_the_mean_size": 1.2, "mean_absolute_difference_in_changes_between_members_as_percent_of_their_mean_size": 11.8}, "HSE06 against r²SCAN+rVV10": {"on_each_member's_sign": {"agree": 3, "disagree": 0}, "on_each_pair's_order": {"agree": 3, "disagree": 0}, "mean_difference": -4.0, "mean_absolute_difference_as_percent_of_the_mean_size": 4.9, "mean_absolute_difference_in_changes_between_members_as_percent_of_their_mean_size": 3.9}}}, {"quantity": "the polarisation that reverses by the layered hexagonal structure, in μC/cm²", "methods_and_checks": ["DFT, from structures that the learned potential PET-MAD proposed. Each semilocal functional has its own relaxations, and any other method is a single point on those of r²SCAN+rVV10. A film is a bulk cell, strained from its own composition's stress-free wurtzite phase. The nearest checks against measurements follow, for r²SCAN+rVV10. The polarisation, against the remanent one of AlScN, AlBN, AlYN, AlGdN, GaScN and ZnMgO films: 7% off on 15 values (mark 10%); the changes are 37% off; 6 of 6 go the right way. This met our marks."], "members": [{"member": "Mg", "r²SCAN+rVV10": 129.2, "r²SCAN": 129.1, "PBEsol": 128.2, "LDA": 130.0}, {"member": "Ca", "r²SCAN+rVV10": 127.6, "r²SCAN": 127.4, "PBEsol": 126.6, "LDA": 128.4}, {"member": "Zn", "r²SCAN+rVV10": 130.4, "r²SCAN": 130.2, "PBEsol": 129.5, "LDA": 131.4}], "agreement": {"margin": 0.3, "all methods": {"on_each_member's_sign": {"agree": 3, "disagree": 0}, "on_each_pair's_order": {"agree": 3, "disagree": 0}}, "r²SCAN against r²SCAN+rVV10": {"on_each_member's_sign": {"agree": 3, "disagree": 0}, "on_each_pair's_order": {"agree": 3, "disagree": 0}, "mean_difference": -0.167, "mean_absolute_difference_as_percent_of_the_mean_size": 0.1, "mean_absolute_difference_in_changes_between_members_as_percent_of_their_mean_size": 3.6}, "PBEsol against r²SCAN+rVV10": {"on_each_member's_sign": {"agree": 3, "disagree": 0}, "on_each_pair's_order": {"agree": 3, "disagree": 0}, "mean_difference": -0.967, "mean_absolute_difference_as_percent_of_the_mean_size": 0.7, "mean_absolute_difference_in_changes_between_members_as_percent_of_their_mean_size": 3.6}, "LDA against r²SCAN+rVV10": {"on_each_member's_sign": {"agree": 3, "disagree": 0}, "on_each_pair's_order": {"agree": 3, "disagree": 0}, "mean_difference": 0.867, "mean_absolute_difference_as_percent_of_the_mean_size": 0.7, "mean_absolute_difference_in_changes_between_members_as_percent_of_their_mean_size": 7.1}}}]}